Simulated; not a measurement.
{"formula": "BeSnP2", "space_group": "I-42d", "property": "Seebeck coefficient against doping and temperature", "of": {"carriers": "electrons"}, "method": {"name": "Boltzmann equation at a constant relaxation time, on r²SCAN's bands with spin–orbit coupling", "program": "The DFT code and BoltzTraP2 26.3.1"}, "notes": ["BoltzTraP2 interpolated the bands from 287 k-points that symmetry leaves distinct, and misses further points near the edges by about 1 meV.", "Each mass is that of one parabolic band with as many electrons and the same conductivity or Seebeck coefficient.", "The values without an axis are for grains of all orientations side by side.", "While one sign of carrier conducts, the coefficient depends on how the relaxation time changes with energy, and not on its length. The second set of values has scattering in proportion to the density of states, which in doped crystals missed measurements by more, nearly always falling short, and sometimes had the wrong sign.", "Doping only moves the Fermi level in the static crystal's bands, which is crude at 10²¹ per cm³. Phonon drag and polarons are left out, and whether the crystal can be so doped or so heated isn't calculated.", "The remaining notes are on the crystal's structure and ground state.", "The gap in r²SCAN is typically 20 to 30% too narrow, by our tests."], "caution": "Some of these results are doubtful; see the notes after them.", "values": {"net_doping_per_cm3": [1e+18, 1e+19, 1e+20, 1e+21], "seebeck_coefficient_microvolt_per_K": {"300 K": [-459, -264, -97, -41], "600 K": [-554, -357, -176, -81], "900 K": [-620, -428, -242, -118]}, "seebeck_coefficient_with_scattering_by_density_of_states_microvolt_per_K": {"300 K": [-407, -216, -57, -13], "600 K": [-492, -295, -113, -29], "900 K": [-542, -349, -161, -47]}, "seebeck_coefficient_by_axis_microvolt_per_K": {"a": {"300 K": [-458, -264, -98, -38], "600 K": [-553, -356, -175, -75], "900 K": [-617, -424, -237, -111]}, "c": {"300 K": [-463, -267, -87, -72], "600 K": [-562, -366, -191, -132], "900 K": [-648, -475, -296, -177]}}, "conductivity_over_relaxation_time_1e18_per_ohm_m_s": {"300 K": [0.08, 0.79, 7.2, 51], "600 K": [0.071, 0.7, 6.5, 51], "900 K": [0.064, 0.63, 6.0, 51]}, "conductivity_over_relaxation_time_by_axis_1e18_per_ohm_m_s": {"a": {"300 K": [0.11, 1.1, 10, 69], "600 K": [0.099, 0.99, 9.2, 68], "900 K": [0.089, 0.88, 8.4, 67]}, "c": {"300 K": [0.014, 0.14, 1.3, 14], "600 K": [0.013, 0.13, 1.2, 16], "900 K": [0.013, 0.13, 1.3, 18]}}, "undoped_seebeck_coefficient_microvolt_per_K": {"600 K": -59, "900 K": -4}, "undoped_seebeck_coefficient_with_scattering_by_density_of_states_microvolt_per_K": {"600 K": -112, "900 K": -97}, "undoped_seebeck_coefficient_by_axis_microvolt_per_K": {"a": {"600 K": -240, "900 K": -137}, "c": {"600 K": 786, "900 K": 569}}, "undoped_conductivity_over_relaxation_time_1e18_per_ohm_m_s": {"600 K": 7.4e-05, "900 K": 0.0068}, "undoped_conductivity_over_relaxation_time_by_axis_1e18_per_ohm_m_s": {"a": {"600 K": 9.1e-05, "900 K": 0.0083}, "c": {"600 K": 3.9e-05, "900 K": 0.0038}}, "undoped_carriers_of_each_sign_per_cm3": {"600 K": 560000000000000.0, "900 K": 5.5e+16}, "fermi_level_above_the_conduction_band_bottom_eV": {"300 K": [-0.07, -0.01, 0.09, 0.34], "600 K": [-0.21, -0.08, 0.06, 0.33], "900 K": [-0.36, -0.18, 0.01, 0.31]}, "conductivity_mass_in_electron_masses": {"300 K": [0.35, 0.36, 0.39, 0.56], "600 K": [0.4, 0.4, 0.43, 0.56], "900 K": [0.45, 0.45, 0.47, 0.56]}, "seebeck_mass_in_electron_masses": {"300 K": [0.76, 0.76, 0.75, 1.4], "600 K": [0.8, 0.8, 0.84, 1.4], "900 K": [0.92, 0.93, 0.98, 1.5]}, "highest_power_factor_over_relaxation_time_1e10_W_per_m_K2_s": {"300 K": 8.5, "600 K": 33, "900 K": 71}, "doping_at_that_power_factor_per_cm3": {"300 K": 1e+21, "600 K": 1e+21, "900 K": 1e+21}, "seebeck_coefficient_at_that_power_factor_microvolt_per_K": {"300 K": -41, "600 K": -81, "900 K": -118}, "with_a_coefficient_of_at_least_100_microvolt_per_K": {"highest_power_factor_over_relaxation_time_1e10_W_per_m_K2_s": {"300 K": 7.5, "600 K": 26}, "doping_at_that_power_factor_per_cm3": {"300 K": 5e+19, "600 K": 5e+20}, "seebeck_coefficient_at_that_power_factor_microvolt_per_K": {"300 K": -143, "600 K": -101}}, "gap_of_these_bands_eV": 1.17}, "structure": {"cell": {"a": 5.408, "c": 10.874}, "sites": [["Be", "4a", 0, 0, 0], ["Sn", "4b", 0, 0, 0.5], ["P", "8d", 0.1986, 0.25, 0.125]], "relaxed_in": "r²SCAN", "starting_structure": "a calculated one from the Materials Project"}, "ground_state": {"method": "r²SCAN", "program": "dft", "energy_above_hull_meV_per_atom": 5, "magnetic_order": "none"}, "notes_on_the_results": {"notes": ["The bands have a gap of 1.17 eV, against a gap of 1.21 eV without spin–orbit coupling.", "Within 0.3 eV of their bottom, the conduction bands have minima at a point near k = (0, 0, 0.67) (2 valleys). Here k is in the reciprocal axes of the conventional cell. Valleys with a barrier of under 15 meV between them count as one.", "The undoped values hang on the gap, and the coefficient above all on the assumption that electrons and holes have the same relaxation time. At 600 and 900 K they hold only for a perfect crystal, since a real one's defects can outnumber so few carriers. At 600 K the coefficient can be tens of μV/K off, since the sums count no state over 18 kT from the Fermi level. At 300 K the gap is too wide for the sums to give them.", "The highest power factor is sought among the dopings of 10¹⁷ to 10²¹ per cm³ that give the coefficient the carriers' own sign, and leave the Fermi level within 0.5 eV of the gap. At 300, 600 and 900 K it is still rising at one of those limits. At 300 and 600 K its coefficient is under 100 μV/K in size, so the carriers' own conduction of heat would leave a poor thermoelectric."], "on_the_method": {"known_error": "In our only tests with gaps over 1 eV in r²SCAN, on three oxides and TiCoSb, whose gaps reach 2.2 eV, it fell short of all 14 measured coefficients, typically by a third."}}, "run_times": {"this_property": ["r²SCAN+SOC single point with band energies, 4 runs (8 atoms, 75 k-points): from 7 s (bands at 21 k-points) to 21 s (bands at 157 k-points) on 16 vCPUs (AMD EPYC), summing to 52 s.", "BoltzTraP2, band interpolation and Boltzmann transport (8 atoms, 16 bands, 287 irreducible k-points): 14 s on 4 vCPUs (AMD EPYC).", "BoltzTraP2, band interpolation and search for valleys (8 atoms, 16 bands, 287 irreducible k-points): 23 s on 4 vCPUs (AMD EPYC).", "Together these used 16 vCPU-minutes."]}}